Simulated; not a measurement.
{"formula": "Si2Se", "space_group": "Cmcm", "property": "point defect", "of": {"defect": "Br on Se's site"}, "method": {"name": "HSE06 supercell at one k-point, with the atoms held where r²SCAN+rVV10 left them after a search in PBEsol, and corrected for its size", "program": "VASP 6.6.1, with our DFT code for the band gap and the permittivities, and pydefect 0.10.1 for the correction", "known_error": "Twenty donors' levels were 0.13 eV from measured ones on average, but the eight deeper than 0.1 eV were 0.3 off and the worst 1.2; those tests had no host whose gap r²SCAN closes."}, "notes": ["Charges from +1 to −1 were calculated, in a supercell of 54 atoms whose images lie 10.8 Å apart. There, at one mean-value k-point, away from Γ, VASP relaxed twelve defect structures with PBEsol, and then, with r²SCAN+rVV10, the best at each charge that the defect held. A relaxation stops, often at its first step in the second functional, once it is predicted to gain under 4 meV more in the first or 8 meV in the second, and that gain is counted. One that runs out of steps may have up to 50 meV left. The size correction (after Kumagai and Oba) uses a static permittivity of 7.0 to 10.6 by axis, from our DFT code's perturbation theory with r²SCAN. That functional gives this crystal a direct gap of only 0.07 eV, so the permittivity is a rough one, from a coarse k-mesh that avoids the points of high symmetry.", "Only the nearest neighbours are listed, so longer bonds may be left out."], "caution": "Some of these results are doubtful; see the notes after them.", "values": {"host_band_gap_eV": 0.5, "stable_charges": [1, 0], "transition_levels": [{"charges": "+1/0", "above_valence_band_eV": 0.43, "below_conduction_band_eV": 0.07}]}, "structure": {"cell": {"a": 3.909, "b": 19.45, "c": 3.606}, "sites": [["Si", "4c", 0, 0.0371, 0.25], ["Si", "4c", 0, 0.6048, 0.25], ["Se", "4c", 0, 0.3201, 0.25]], "relaxed_in": "r²SCAN+rVV10", "starting_structure": "a calculated one from the Alexandria database"}, "ground_state": {"method": "r²SCAN+rVV10", "program": "our DFT code", "energy_above_hull_meV_per_atom": 53, "magnetic_order": "none"}, "notes_on_the_results": {"notes": ["VASP then ran HSE06 on three of the defect's structures and on the perfect cell, with the atoms held. Those are the states that were stable in r²SCAN or might become so, and the hybrid hasn't tested any other charge. The valence-band top is the perfect cell's highest level, moved by r²SCAN's step from its k-point to the true top, and the gap of 0.5 eV is HSE06's by our DFT code.", "As the Fermi level rises through the gap, the defect's charge goes from +1 to 0. (+1/0) lies 0.43 eV above the valence-band top and 0.07 eV below the conduction-band bottom. No negative state was found to be stable in the gap (though the crossing (0/−1) lies only 0.10 eV inside the conduction band).", "Counting from the valence-band top, the study from r²SCAN+rVV10's energies, in the same gap, has (+1/0) at 0.32 eV.", "At a charge of +1, it has 2 Si at 2.44 Å, where Se had 2 Si at 2.32 Å. At a charge of 0, with one unpaired electron and 49% of the atoms' spin on one Si, it has 1 Si at 2.30 Å, where Se had 2 Si at 2.32 Å (of which 1 Si is now 2.90 Å away), and lies 0.3 Å off the site.", "In r²SCAN+rVV10 the crystal's bands meet or nearly do, so its step to the valence-band top is rough.", "The remaining notes are on the crystal's structure and ground state.", "The ground state's bands, in r²SCAN+rVV10, touch or overlap only slightly, and that functional can close a real gap."]}, "run_times": {"this_property": ["Our DFT code, r²SCAN single point, 2 runs (6 atoms): 5 s (80 k-points) and 9 s (640 k-points) on 4 vCPUs (AMD EPYC).", "Our DFT code, r²SCAN single point with band energies (6 atoms, 320 k-points, bands at 288 k-points): 5 s on 16 vCPUs (AMD EPYC).", "Our DFT code, r²SCAN single point with band energies (6 atoms, 320 k-points, bands at 4 k-points): 6 s on 4 vCPUs (AMD EPYC).", "Our DFT code, HSE06 single point with band energies, 2 runs (6 atoms, 100 k-points): 16 s (bands at 1 k-point) and 37 s (bands at 4 k-points) on 16 vCPUs (AMD EPYC).", "Our DFT code, r²SCAN single point with band energies (6 atoms, 160 k-points, bands at 4 k-points): 11 s on 4 vCPUs (Intel Xeon Platinum 8124M).", "Our DFT code, r²SCAN DFPT permittivity and Born charges with their ground state (6 atoms, 60 k-points): 2.5 min on 4 vCPUs (Intel Xeon 6975P-C).", "Our DFT code, r²SCAN DFPT Γ-point phonons with their ground state (6 atoms, 60 k-points): 5.3 min on 4 vCPUs (Intel Xeon Platinum 8488C).", "pydefect, finite-size charge corrections, 13 runs: 1 to 4 s each on 4 vCPUs, summing to 36 s.", "Its runs, timed or not, include those on the perfect crystal, and the semilocal search for the defect's structures."]}}